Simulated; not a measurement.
{"formula": "K3Bi2NpS6", "space_group": "C2/m", "property": "effective masses", "method": {"name": "r²SCAN+rVV10 without spin–orbit coupling or phonons, as the bare bands' conductivity masses, averaged over each edge's carriers at 300 K", "program": "The DFT code and BoltzTraP2 26.3.1"}, "notes": ["A carrier's mass is the harmonic mean over directions.", "The distance to the next band is the least at one k-point, among the states within 0.1 eV of the edge.", "The masses are averaged over magnetic domains.", "The moments are held in their order, which a real crystal may have lost at 300 K. Another order, even of nearly the same energy, can halve or double a heavy mass.", "Values are capped at 50 mₑ. A heavier mass is only rough, and the interpolation's noise can make it far too light.", "In reality an actinide's 5f bands are much changed by spin–orbit coupling and by correlation, which are left out, so the figures for any edge that is made of them are only a rough guide.", "The remaining notes are on the crystal's structure and ground state.", "A partly filled 5f shell has several states in r²SCAN, and a calculation can end in one that is up to 0.1 eV per atom above the lowest, with another gap and another ranking of the magnetic orders.", "The ground state's moments on neptunium are the spins alone, without the orbital moments that spin–orbit coupling brings. The real moments on neptunium, and their order, may be quite different, or they may vanish.", "r²SCAN puts the filled 5f levels of neptunium too high and the empty ones too low, so the real gap may be much wider than r²SCAN's.", "The ground state's two gaps alone don't show whether spin–orbit coupling has inverted the bands.", "With spin–orbit coupling a gap in r²SCAN+rVV10 is usually too narrow, unless the bands are inverted, so it needn't be nearer the real one than the gap without.", "r²SCAN+rVV10 can choose the wrong magnetic order, or give one to a crystal that really has none."], "caution": "Some of these results are doubtful; see the notes after them.", "structure": {"cell": {"a": 7.145, "b": 12.374, "c": 7.684, "beta": 108.04}, "sites": [["K", "2a", 0, 0, 0], ["K", "4g", 0, 0.332, 0], ["Bi", "4h", 0, 0.1665, 0.5], ["Np", "2d", 0, 0.5, 0.5], ["S", "4i", 0.2389, 0, 0.7128], ["S", "8j", 0.2367, 0.334, 0.7123]], "relaxed_in": "r²SCAN+rVV10", "starting_structure": "a calculated one from the Alexandria database"}, "values": {"electron_mass_mₑ": 0.85, "electron_masses_by_direction_mₑ": {"along a": 0.56, "along b": 0.58, "normal to the ab plane": 32}, "electron_density_of_states_mass_mₑ": 1.5, "effective_density_of_conduction_states_at_300_K_per_cm3": 4.8e+19, "distance_to_the_next_conduction_band_of_its_spin_eV": 0.43, "hole_mass_mₑ": 43, "hole_masses_by_direction_mₑ": {"at 4° from [101]": 19, "at 9° from [10−1]": "over 50", "along b": "over 50"}, "hole_density_of_states_mass_mₑ": 12, "effective_density_of_valence_states_at_300_K_per_cm3": 1e+21, "distance_to_the_next_valence_band_of_its_spin_eV": 0.11}, "ground_state": {"method": "r²SCAN+rVV10", "program": "dft", "energy_above_hull_meV_per_atom": 0, "magnetic_order": "antiferromagnetic", "kind_of_order_is_decided_in_this_method": false}, "notes_on_the_results": {"notes": ["Spin–orbit coupling, which is left out, takes much of r²SCAN+rVV10's gap, so the real masses may be far from these, and even several times lighter.", "Holes: 19.3 mₑ at 4° from [101], 88 at 9° from [10−1] and 160 along b, with a harmonic mean of 43.3. Their density-of-states mass, with all bands and valleys, is 11.8 mₑ. At the edge's own wavevector, the next band of its spin lies 0.15 eV lower. Among the states within 0.1 eV of the edge, that vertical distance falls to about 0.11 eV.", "The gap of these bands, 1.13 eV, is well under HSE06's, 2.10, so their edges may be other states than the real ones, or have other shapes.", "The magnetic cell is twice as large as the crystal's primitive cell. That folds the bands, so the next band can be the same one, brought from another wavevector.", "The remaining notes are on the crystal's structure and ground state.", "Its orders lie further apart than couplings of spins could put them, mostly by their fillings of the 5f orbitals, so the order is in doubt."], "on_the_method": {"known_error": "We have no test on magnets or on bands as narrow as its holes', whose masses depend strongly on the functional, and whose real carriers often hop as small polarons."}}, "run_times": {"this_property": ["r²SCAN+rVV10 single point with band energies, 5 runs (24 atoms, 72 k-points, spin-polarised): from 5.4 min to 16 min (both of those: bands at 320 k-points) on 16 vCPUs, summing to 57 min.", "BoltzTraP2, band interpolation and Boltzmann transport (24 atoms, 12 bands, 515 irreducible k-points): 7 s on 4 vCPUs (AMD EPYC).", "Together these used 15 vCPU-hours."]}}